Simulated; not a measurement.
{"film": "amorphous In–Ga–Zn oxide (In:Ga:Zn = 1:2:1)", "defect": "an added H₂ molecule", "series": "H₂ molecules in amorphous In–Ga–Zn oxide (In:Ga:Zn = 1:2:1), from site to site", "method": "Plane-wave PAW DFT in our DFT code, at the one k-point (¼, ¼, ¼) and at the film's own fixed lattice. r²SCAN found the structures, with the middle of a smooth cutoff at 330 eV in the searches and then at 540 eV. HSE06, DD-PBE0 and HISS are single points at those structures, at 510 eV. DD-PBE0 has 1/ε∞ = 0.287 of exact exchange, by the film's calculated ε∞, and HISS is a double range-separated hybrid. An even number of electrons was relaxed without spin, and then tested for a lower magnetic state in r²SCAN, but in the hybrids only at saddles with a narrow gap. \"HSE06, relaxed\" is no single point, but has each structure converged again in HSE06. At each charge DFT relaxed starting structures about the site, and for a full shell that stayed there a learned potential proposed more. The lowest form at the site was taken, which needn't be the lowest in the cell. Where hops were searched, it then settled, step by step, into any lower minimum that it reaches with its electrons kept, either over less than 0.2 eV or, if that minimum is no hop away, by a way no higher than its lowest hop. Values are for the settled form unless they say otherwise. Only intact H₂ was searched, and a split pair may lie lower. Its turning is treated as a harmonic vibration, which is crude in a wide void. A formation energy has the Fermi level at the conduction edge, counts O from ½O₂ and H from ½H₂ at rest, and has Kumagai and Oba's correction for a charge's images. A level (q/q′) is the Fermi level at which those charges tie. Levels are counted from the same method's conduction edge in the perfect cell, with its atoms at rest, so a negative one is in the gap and a positive one in the band. That edge is at Γ, from a 2×2×2 mesh. Electrons that spread over more than a quarter of the atoms are the band's, and give no value. Atoms' shares and charges, lengths and harmonic wavenumbers are r²SCAN's. A free energy adds the ideal gas and three modes for each atom that comes or goes, and no other change in the film's vibrations or edges. To see whether the glass itself had relaxed, each full shell's form was undone, with any missing O put back in the best of up to 25 holes. A form one hop away wasn't, and may include such a gain. It's the end of one of the lowest few hops, and others may end lower. In, Ga and Zn count as bonded to O within 2.65, 2.35 and 2.5 Å, and to H within 2.45, 2.2 and 2.25. A bond to O is broken or made if it passes that by 0.15 Å on both sides. Coordinates are in Å from the O, the vacant site, the H or the middle of two H.", "film's_making": "The film is modelled by 8 cubic, periodic and stoichiometric cells of 171 atoms, with no surface and no hydrogen of their own. A learned potential cooled each from a melt, at 10 K/ps from 1,900 to 700 K, at no pressure. r²SCAN relaxed the cells to zero pressure, though a cube keeps a shear stress of about 1 GPa, and aged them: it put a vacancy (neutral, and +2) or a proton at each O, or a hydride beside each metal atom, relaxed, undid that and relaxed again, and kept any form that was over 0.04 eV lower with no O–O or metal–metal bond. A wider search can still find lower ones. A sputtered or ALD film isn't made so, and its structure may differ.", "known_errors": "At 34 sites r²SCAN's search was repeated with twice the effort and another seed. Of their 60 forms, 49 kept their energy within 0.05 eV. Seven came out lower, by up to 0.4 eV (about 30% of r²SCAN's gap), and four higher, by up to 0.75. Forms in five compositions were relaxed again in cells eight times as large, in r²SCAN at the lower cutoff and with no new search. Some bare vacancies then gave their electrons to the band, and fell by 0.4 to 1.5 eV (30% of r²SCAN's gap or more), so the small cell can hold forms that a film wouldn't. They were all three neutral ones whose filled level lay within 0.3 eV of the conduction edge, three of 13 from there to 0.7, and seven of nine at +1 within 0.6, but none of 13 deeper forms. With electrons kept at the defect, 39 levels moved by 0.05 eV (root mean square; 4% of that gap), and 81 formation energies by 0.06, but 20 others, in which more than five atoms move over 0.5 Å, by 0.18 (15%). At the same structures, 16 r²SCAN levels differed in VASP by 0.04 eV, and 40 formation energies by 0.07 (root mean squares; 3 and 5% of the gap). From each method's conduction edge, 29 levels lay on average 0.57 eV higher in r²SCAN than in the RPA with G₀W₀'s edge, and 0.40 higher in HSE06 (19 and 14% of G₀W₀'s gap). DD-PBE0's and HISS's differed from the RPA's by 2 and 5% of it (root mean squares), though their gaps are 17% wider.", "lab_check": "We found no measured energy of H₂ in such a film, so that is unchecked. In crystalline ZnO, r²SCAN's harmonic H–H stretch was 1.4% under the one that measured lines imply.", "cell": {"atoms": "In18 Ga36 Zn18 O99", "side_Å": 12.83, "film's_density_g/cm³": 5.66}, "site": "cell 3, site 139, an O that was chosen beside its cell's widest void", "cell's_gap_eV": {"r²SCAN": 1.67, "HSE06": 2.81, "DD-PBE0": 3.88, "HISS": 3.77, "HSE06, relaxed": 2.84}, "charges": [{"charge": "0", "starting_structures": "30, of which 10 went to another place or bonding", "hydrogen_is": "H₂", "hydrogen": [{"nearest_O_Å": 2.349, "other_H_Å": 0.749, "Bader_charge_e": -0.04}, {"nearest_O_Å": 2.357, "other_H_Å": 0.749, "Bader_charge_e": 0.02}], "from_the_chosen_site_Å": 2.42, "film's_change": {"furthest_move": "O by 0.14 Å"}, "atoms_within_3.5_Å_xyz": "H -0.06 0.30 0.22; H 0.06 -0.30 -0.22; Zn 2.15 0.44 0.87; O -1.74 -0.80 -1.66; O -1.17 0.34 2.29; O 2.36 -1.01 -0.41; O -0.35 2.22 -1.32; In -0.41 -1.71 2.13; In -2.23 1.27 -1.28; O 1.64 -1.19 2.14; O 0.39 -2.91 0.53; Ga 0.38 1.24 -2.69; O 1.46 1.84 1.92; O 0.80 -0.46 -3.06; Ga -2.58 -1.89 -0.46; Ga -2.78 0.93 1.67; Ga 0.01 1.57 2.99; O -2.26 -2.19 1.32; Ga 2.20 -2.54 0.75; O -3.47 -0.06 0.25", "H's_wavenumbers_cm⁻¹": [4277, 680, 576, 428, 411, 300], "formation_energy_eV": {"r²SCAN": 0.3, "HSE06": 0.39, "DD-PBE0": 0.36, "HISS": 0.29, "HSE06, relaxed": 0.4}, "a_lower_form_one_hop_away": {"hop": "from H₂ to one H on metal and a hydroxyl", "barrier_in_r²SCAN_eV": 0.48, "formation_energy_eV": {"r²SCAN": -0.35, "HSE06": -0.28, "DD-PBE0": -0.31, "HISS": -0.33, "HSE06, relaxed": -0.28}}, "to_add_for_a_free_energy_eV": {"for its H, against 0.05 bar of H₂": {"100 °C": 0.62, "250 °C": 0.83, "400 °C": 1.04}}}], "note_on_the_runs": "A run of rough relaxations has up to four, with the time of all and the steps of the longest.", "run_times": ["rough r²SCAN relaxations of a search, in our DFT code, 10 runs (171 to 173 atoms): 41 to 1,047 s each on 8 vCPUs (AMD EPYC, Intel Xeon).", "relaxations with a learned potential, and not DFT (173 atoms): 7 s on one shared H100.", "r²SCAN relaxation and single point, in our DFT code (173 atoms): 383 s on 8 vCPUs (Intel Xeon).", "single points in HSE06, DD-PBE0, HISS, with the search for lower states, in our DFT code, 2 runs (171 to 173 atoms): 42 to 58 s each on one H200.", "HSE06 relaxation and single point, in our DFT code, 2 runs (171 to 173 atoms): 29 s each on one H200.", "r²SCAN force constants by finite differences, in our DFT code (173 atoms): 422 s on 8 vCPUs (AMD EPYC).", "the molecule H₂ in each method, in our DFT code (2 atoms): 43 s on one H200.", "r²SCAN relaxation and single point, in our DFT code (171 atoms): 15 s on one H200.", "single points in r²SCAN, HSE06, DD-PBE0, HISS, with the search for lower states, in our DFT code (171 atoms): 118 s on one H200.", "single points in HSE06, with the search for lower states, in our DFT code (171 atoms): 37 s on one H200."]}